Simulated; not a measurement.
{"formula": "Cs2WBr4F2", "space_group": "C2/m", "property": "Bader charges", "method": {"name": "r²SCAN+U+rVV10 (U = 3 eV on W), with Bader's analysis of the density", "program": "our DFT code", "known_error": "In our tests on over 100 crystals, our DFT code's and VASP's mean charges of an element differed by 0.01 e in the median, and by about 0.3 e at most, in perchlorates, where our DFT code's match a calculation with all the electrons."}, "notes": ["A Bader charge is not an oxidation state: in a salt it's usually smaller, and in an alloy it also counts how the atoms share the space.", "Our own script averages the atoms' charges, and gives any maximum of the density on a bond between two like atoms of a non-metal or metalloid to those atoms.", "The values leave out spin–orbit coupling.", "The remaining notes are on the crystal's structure and ground state.", "The magnetic orders were compared without spin–orbit coupling, which is strong on W, and can change which is lowest.", "r²SCAN+U+rVV10 can choose the wrong magnetic order, or give one to a crystal that really has none."], "caution": "The crystal's structure or ground state is in some doubt; see the notes after the results.", "structure": {"cell": {"a": 12.128, "b": 7.496, "c": 6.056, "beta": 103.25}, "sites": [["Cs", "4i", 0.3286, 0, 0.6623], ["W", "2a", 0, 0, 0], ["Br", "8j", 0.0948, 0.2434, 0.8083], ["F", "4i", 0.1307, 0, 0.2544]], "relaxed_in": "r²SCAN+U+rVV10 (U = 3 eV on W)", "starting_structure": "a calculated one from the Alexandria database"}, "values": {"mean_charges_e": {"Cs": 0.87, "W": 2.2, "Br": -0.62, "F": -0.74}, "mean_basin_volumes_Å3": {"Cs": 36.8, "W": 13.3, "Br": 36.5, "F": 17.5}}, "ground_state": {"method": "r²SCAN+U+rVV10", "program": "our DFT code", "energy_above_hull_meV_per_atom": 27, "magnetic_order": "antiferromagnetic"}, "notes_on_the_results": {"notes": ["The remaining notes are on the crystal's structure and ground state.", "The gap in r²SCAN+U+rVV10 may be too narrow, but a U on Mo or W can also open a gap in a crystal that is really a metal."]}, "run_times": {"this_property": ["Our DFT code, r²SCAN+U+rVV10 single point with Bader charges (18 atoms, 90 k-points, spin-polarised): 2.0 min on 16 vCPUs (Intel Xeon)."]}}